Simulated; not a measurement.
{"series": "The residual resistivity of IrSi (MnP type) with vacancies on sites of Si", "what_changes": "their number", "about": "These values are gathered from the members' own records, and the series may have further members that aren't given here. A pair of members is compared in the methods that have both. The methods disagree on it if two put it in opposite orders, each by more than any stated margin, and it's otherwise too close to tell if one is within that margin. Signs are counted likewise. A percentage is null where the mean size is within the margin. Agreement between methods doesn't show that they're right.", "quantities": [{"quantity": "the residual resistivity, in µΩ·cm", "methods_and_checks": ["The Kubo–Greenwood formula on plane-wave DFT in VASP, with our own extrapolation from an added scattering rate η to none, in three random supercells of about 200 sites, with their atoms at rest after relaxations by a learned potential and then PBEsol. The cells' scatter leaves a value unsure by several per cent or more, in all the methods alike, so close members' order is unsure. We didn't calculate whether a crystal would hold so much disorder. We compared about 680 of our results with about 3 defects for each 100 sites, in PBEsol, with the dilute limit by another method and program, which they needn't match exactly. In hosts with ample carriers, about 530 defects with no spin gave a median of 0.99 times that limit, with four fifths between 0.78 and 1.22 times, and all between 0.3 and 2.5. Another 70 weak scatterers, whose limit is under 5 µΩ·cm, gave 0.8 to 2.3 times, and 34 that were run with spin 0.2 to 1.9. In semimetals and other hosts with few carriers, 46 gave 0.1 to 3.3 times. That leaves out the cases that we call unresolved and ten whose guests lay in another place, and no larger amount was compared. The functionals share these errors, so their spread is no bound on them. This method narrowly passed its lab check on crystals. r²SCAN (or PBEsol, for three with moments) was off by a factor of 1.32 on average, where our limit for passing is 1.35, against the measured residual resistivities of 21 crystals with 2 to 26% of vacancies or solutes. It gave 0.6 to 1.3 times the measured value, but 3.5 times for one nitride whose perfect crystal is unstable. It put in the right order all ten pairs that differ only in amount, and whose measured values differ by over 20%. None had interstitials or exchanged atoms, and none was of NiAl, TiN, Ru, Mo, Rh or Ir."], "members": [{"member": "3.0 for each 100 of all its sites, which is 6% of its Si sites", "note": "In r²SCAN the cells differ so much that the value is over 15% unsure. In our other runs, in r²SCAN and PBEsol, this crystal distorted throughout a point defect's cell, so part of the value may come from the host's own distortion. A cell changed its shape by 7%, which a film's surroundings might not allow.", "r²SCAN": 200.0, "PBEsol": 190.0, "LDA": 188.0}, {"member": "6.0 for each 100 of all its sites, which is 12% of its Si sites", "note": "In our other runs, in r²SCAN and PBEsol, this crystal distorted throughout a point defect's cell, so part of the value may come from the host's own distortion. A cell changed its shape by 8%, which a film's surroundings might not allow. So it may no longer have the named structure.", "r²SCAN": 217.0, "PBEsol": 198.0, "LDA": 193.0}, {"member": "12.0 for each 100 of all its sites, which is 24% of its Si sites", "note": "In our other runs, in r²SCAN and PBEsol, this crystal distorted throughout a point defect's cell, so part of the value may come from the host's own distortion. A cell changed its shape by 9%, which a film's surroundings might not allow. So it may no longer have the named structure.", "r²SCAN": 189.0, "PBEsol": 177.0, "LDA": 173.0}], "agreement": {"margin": 2.0, "all methods": {"on_each_member's_sign": {"agree": 3, "disagree": 0}, "on_each_pair's_order": {"agree": 3, "disagree": 0}}, "PBEsol against r²SCAN": {"on_each_member's_sign": {"agree": 3, "disagree": 0}, "on_each_pair's_order": {"agree": 3, "disagree": 0}, "mean_difference": -13.7, "mean_absolute_difference_as_percent_of_the_mean_size": 6.8, "mean_absolute_difference_in_changes_between_members_as_percent_of_their_mean_size": 32.1}, "LDA against r²SCAN": {"on_each_member's_sign": {"agree": 3, "disagree": 0}, "on_each_pair's_order": {"agree": 3, "disagree": 0}, "mean_difference": -17.3, "mean_absolute_difference_as_percent_of_the_mean_size": 8.6, "mean_absolute_difference_in_changes_between_members_as_percent_of_their_mean_size": 42.9}}}]}